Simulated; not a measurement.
{"formula": "CdMn2SnO6", "space_group": "R3", "property": "electric field gradients and quadrupole couplings", "method": {"name": "r²SCAN+U (U = 1.7 eV on Mn)", "program": "dft", "known_error": "In our tests on 74 crystals, none a known magnet or with a U, 83 quadrupole couplings lay typically 10% from the measured ones, but small ones can be far off, and in four salts with nearly degenerate d orbitals Fe's Mössbauer splittings were mostly 1.6 to 3 times too large."}, "notes": ["The gradients are for atoms at rest. Vzz is the tensor's principal value of largest size. A coupling is the size of eQVzz/h, for the isotope's tabulated quadrupole moment Q (Stone, IAEA, INDC(NDS)-0833, 2021). A site's number counts its element's sites in the structure's order.", "Spin–orbit coupling is left out, which can move the gradients at and beside Sn. In our tests it moved some heavy elements' by next to nothing, and Bi's in Bi₂Se₃ by over half.", "The gradients are those of the magnetic state, whose order, uneven filling of the orbitals or slight distortion can give a site a gradient or an asymmetry that the structure's symmetry forbids. Where it makes a site's atoms differ, the largest is given. An NQR line leaves out the hyperfine field of that order, which would split it.", "The remaining notes are on the crystal's structure and ground state.", "In our tests on oxides, the gap in r²SCAN with a U missed measured ones by 0.5 eV on average, and was about as often too wide as too narrow.", "r²SCAN+U can choose the wrong magnetic order, or give one to a crystal that really has none."], "caution": "Some of these results are doubtful; see the notes after them.", "values": {"sites": {"Cd": {"Vzz_1e21_V_per_m2": 6.7, "asymmetry": 0.0}, "Mn1": {"Vzz_1e21_V_per_m2": 0.126, "asymmetry": 0.0, "Vzz_axis": "along c", "isotope": "55Mn", "quadrupole_coupling_size_MHz": 1.01, "highest_NQR_line_MHz": 0.302}, "Mn2": {"Vzz_1e21_V_per_m2": 0.41, "asymmetry": 0.0, "Vzz_axis": "along c", "isotope": "55Mn", "quadrupole_coupling_size_MHz": 3.24, "highest_NQR_line_MHz": 0.973}, "Sn": {"Vzz_1e21_V_per_m2": 5.31, "asymmetry": 0.0}, "O1": {"Vzz_1e21_V_per_m2": -6.97, "asymmetry": 0.41, "isotope": "17O", "quadrupole_coupling_size_MHz": 4.32, "highest_NQR_line_MHz": 1.26}, "O2": {"Vzz_1e21_V_per_m2": 5.67, "asymmetry": 0.92, "isotope": "17O", "quadrupole_coupling_size_MHz": 3.51, "highest_NQR_line_MHz": 0.94}}}, "structure": {"cell": {"a": 5.258, "c": 14.441}, "sites": [["Cd", "3a", 0, 0, 0], ["Mn", "3a", 0, 0, 0.2138], ["Mn", "3a", 0, 0, 0.7282], ["Sn", "3a", 0, 0, 0.5215], ["O", "9b", 0.0371, 0.366, 0.7972], ["O", "9b", 0.0666, 0.7292, 0.284]], "relaxed_in": "r²SCAN+U (U = 1.7 eV on Mn)", "starting_structure": "a calculated one from the Alexandria database"}, "ground_state": {"method": "r²SCAN+U", "program": "dft", "energy_above_hull_meV_per_atom": 50, "magnetic_order": "ferromagnetic"}, "notes_on_the_results": {"notes": ["By Löwdin's projections, Mn1's d orbitals hold 4.96 electrons, and dxy + dx²−y² − (dxz + dyz)/2 − dz² is +0.01, with z along the axis of Vzz; Mn2's d orbitals hold 5.17 electrons, and dxy + dx²−y² − (dxz + dyz)/2 − dz² is −0.01, with z along the axis of Vzz. These counts move charge from anions to cations, so they compare only between sites with like neighbours, and to about 0.03 electron. A positive imbalance makes Vzz more positive, but uneven p orbitals, which aren't counted, often outweigh it.", "Where the asymmetry is near 1, Vzz's sign and axis say little."]}, "run_times": {"this_property": ["r²SCAN+U single point with electric field gradients (10 atoms, 8×8×8 k-mesh, spin-polarised): 29 s on 16 vCPUs (Intel Xeon).", "r²SCAN+U single point (10 atoms, 8×8×8 k-mesh, spin-polarised): 40 s on 16 vCPUs (Intel Xeon).", "Together these used 18 vCPU-minutes."]}}